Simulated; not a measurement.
{"formula": "Sr2Cu3AuGa4", "space_group": "P-4m2", "property": "electric field gradients and quadrupole couplings", "method": {"name": "r²SCAN", "program": "dft", "known_error": "These runs use's own PAW data, which differ from the ground state's."}, "notes": ["The gradients are for atoms at rest. Vzz is the tensor's principal value of largest size. A coupling is the size of eQVzz/h, for the isotope's tabulated quadrupole moment Q (Stone, IAEA, INDC(NDS)-0833, 2021). A site's number counts its element's sites in the structure's order.", "Spin–orbit coupling is left out, which can move the gradients at and beside Au. In our tests it moved some heavy elements' by next to nothing, and Bi's in Bi₂Se₃ by over half."], "caution": "Some of these results are doubtful; see the notes after them.", "values": {"sites": {"Sr": {"Vzz_1e21_V_per_m2": 0.82, "asymmetry": 0.04, "isotope": "87Sr", "quadrupole_coupling_size_MHz": 6.02, "highest_NQR_line_MHz": 1.0}, "Cu1": {"Vzz_1e21_V_per_m2": 0.83, "asymmetry": 0.0, "isotope": "63Cu", "quadrupole_coupling_size_MHz": 4.41, "highest_NQR_line_MHz": 2.21}, "Cu2": {"Vzz_1e21_V_per_m2": -0.48, "asymmetry": 0.15, "isotope": "63Cu", "quadrupole_coupling_size_MHz": 2.57, "highest_NQR_line_MHz": 1.29}, "Au": {"Vzz_1e21_V_per_m2": 4.69, "asymmetry": 0.0, "Vzz_axis": "along c", "isotope": "197Au", "quadrupole_coupling_size_MHz": 62.0, "highest_NQR_line_MHz": 31.0}, "Ga1": {"Vzz_1e21_V_per_m2": -3.87, "asymmetry": 0.0, "isotope": "69Ga", "quadrupole_coupling_size_MHz": 16.0, "highest_NQR_line_MHz": 7.99}, "Ga2": {"Vzz_1e21_V_per_m2": -3.74, "asymmetry": 0.0, "isotope": "69Ga", "quadrupole_coupling_size_MHz": 15.5, "highest_NQR_line_MHz": 7.74}, "Ga3": {"Vzz_1e21_V_per_m2": 0.66, "asymmetry": 0.44, "isotope": "69Ga", "quadrupole_coupling_size_MHz": 2.75, "highest_NQR_line_MHz": 1.42}}}, "structure": {"cell": {"a": 4.319, "c": 10.382}, "sites": [["Sr", "2g", 0, 0.5, 0.2529], ["Cu", "1a", 0, 0, 0], ["Cu", "2g", 0, 0.5, 0.6247], ["Au", "1b", 0.5, 0.5, 0], ["Ga", "1c", 0.5, 0.5, 0.5], ["Ga", "1d", 0, 0, 0.5], ["Ga", "2g", 0, 0.5, 0.868]], "relaxed_in": "r²SCAN", "starting_structure": "a calculated one from the Alexandria database"}, "ground_state": {"method": "r²SCAN", "program": "dft", "energy_above_hull_meV_per_atom": 65, "magnetic_order": "none"}, "notes_on_the_results": {"notes": ["At Au, a coarser mesh of k-points changes the gradient by 7%.", "By Löwdin's projections in the DFT code, Au's d orbitals hold 9.57 electrons, and dxy + dx²−y² − (dxz + dyz)/2 − dz² is 0.00, with z along the axis of Vzz. These counts move charge from anions to cations, so they compare only between sites with like neighbours, and to about 0.03 electron. A positive imbalance makes Vzz more positive, but uneven p orbitals, which aren't counted, often outweigh it.", "The gradient at Au is less sure than the known error says. Those of linear gold(I) were 11 to 38% too small, and those of square-planar gold(III) up to 1.9 mm/s off, most of all where the measured one is near zero.", "At Sr, Cu1, Cu2, Ga1, Ga2 and Ga3, a coarser mesh of k-points may change the gradient by up to a quarter, or by 0.04 × 10²¹ V/m² where it is small."]}, "run_times": {"this_property": ["r²SCAN single point with electric field gradients (10 atoms, 2,000 k-points): 72 s on 4 vCPUs (Intel Xeon).", "r²SCAN single point with electric field gradients on a coarser k-mesh as a check (10 atoms, 968 k-points): 32 s on 4 vCPUs (Intel Xeon).", "r²SCAN single point (10 atoms, 432 k-points): 55 s on 4 vCPUs (AMD EPYC).", "Together these used 11 vCPU-minutes."]}}